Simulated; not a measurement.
{"formula": "Ba2Pd5Au12", "space_group": "R-3m", "property": "Bader charges", "method": {"name": "r²SCAN, with Bader's analysis of the density", "program": "our DFT code", "known_error": "In our tests on over 100 crystals, our DFT code's and VASP's mean charges of an element differed by 0.01 e in the median, and by about 0.3 e at most, in perchlorates, where our DFT code's match a calculation with all the electrons."}, "notes": ["A Bader charge is not an oxidation state: in a salt it's usually smaller, and in an alloy it also counts how the atoms share the space.", "Our own script averages the atoms' charges, and gives any maximum of the density on a bond between two like atoms of a non-metal or metalloid to those atoms.", "Electrons between the atoms, as in an electride, count as an atom's unless the density has a maximum there.", "The values leave out spin–orbit coupling."], "structure": {"cell": {"a": 9.629, "c": 13.86}, "sites": [["Ba", "6c", 0, 0, 0.3355], ["Pd", "6c", 0, 0, 0.0985], ["Pd", "9d", 0.5, 0, 0.5], ["Au", "18f", 0.2972, 0, 0], ["Au", "18h", 0.1642, 0.8358, 0.1793]], "relaxed_in": "r²SCAN", "starting_structure": "a calculated one from the Alexandria database"}, "values": {"mean_charges_e": {"Ba": 1.4, "Pd": -0.03, "Au": -0.22}, "mean_basin_volumes_Å3": {"Ba": 23.8, "Pd": 16.6, "Au": 20.0}}, "ground_state": {"method": "r²SCAN", "program": "our DFT code", "energy_above_hull_meV_per_atom": 3, "magnetic_order": "none"}, "run_times": {"this_property": ["Our DFT code, r²SCAN single point with Bader charges (19 atoms, 256 k-points): 27 s on 16 vCPUs (Intel Xeon)."]}}